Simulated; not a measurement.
{"material": "amorphous SiO₂/largely crystalline HfO₂ with an oxide layer of 50% Gd and 50% Ge", "family": "dipole layers between amorphous silica and largely crystalline hafnia", "design": {"dopant": "Ge", "codopant": "Gd", "share": 50}, "added_cations_1e14_per_cm2": {"Gd": 3.63, "Ge": 3.63}, "method": "Learned potentials made this structure. NEP89 quenched the two films, and PET-MAD relaxed them, and then, with every mass set to 25 u, melted the middle of the stack at 5000 K, held it at 3200 K for 4.5 ps, cooled it to 1400 K in 9 ps and then to 100 K, and relaxed it. r²SCAN in VASP at 420 eV (PAW, Γ point, dipole correction) then relaxed it for up to 12 steps, towards 0.12 eV/Å. Atoms tagged 0 stayed where the potentials put them, and those tagged 2 moved as one body. A threshold shift is the vacuum step of a blank, which is the same stack with a layer of HfO₂, less this stack's. The learned potential is poor for open 4f shells, so it melted Y in place of Gd, and only the DFT relaxation tells the two apart. There Gd is trivalent, with its 4f electrons held in the core, so their levels are left out of the gap. Our DFT code has no PAW file of Eu, Gd or Yb with 4f in the core, so VASP calculated these cells. The undoped ones are our DFT code's.", "check_against_measurements": "This method missed its check: for six elements, differences between mean shifts were 0.32 V off, where 0.25 was allowed and predicting no change gives 0.44. That supports a large change's direction, and not its size. The other quantities are unchecked. Measured with Gd alone, in other stacks: about −0.35 V from a cap of unknown dose, though +0.11 V without the gate's silicon overlayer (Caraveo-Frescas et al., Applied Physics Letters, 2012). No measured shift was compared for Ge.", "limits": "There is no silicon channel, gate metal or fixed charge, and the layer was put at the interface by hand. The potentials have no explicit long-range electrostatics. PET-MAD's energies favour large dipoles more than r²SCAN's do, so it probably exaggerates differences between layers. The slab's free faces can set its gap. The melt's height is fixed by an assumed volume for each oxide, which the added thickness mostly repeats.", "note": "This is one small glass. Its step scatters from glass to glass by 0.6 to 1.2 V, depending on the layer, so only the mean of many is a prediction. A state's shares are of its weight inside VASP's PAW spheres, and another division would give other shares.", "zero_of_the_shifts": "The blank only adds HfO₂ to HfO₂, which should shift nothing, yet its vacuum step lies 0.26 ± 0.05 V from that of the stack with no layer, for an unknown cause. So the zero of these shifts is unsure by about that much, and those from the blank were mostly more negative than the measured ones.", "threshold_shift_of_all_cells_V": {"mean": -0.28, "standard_error": 0.069, "cells": 125, "mean_from_the_stack_with_no_layer": -0.024}, "r2SCAN": {"vacuum_step_hafnia_less_silica_eV": -2.947, "slab_gap_eV": 3.173, "highest_filled_state_shares": {"O": 0.94, "Si": 0.0, "Hf": 0.0, "Ge": 0.0, "Gd": 0.05}, "lowest_empty_state_shares": {"O": 0.21, "Si": 0.0, "Hf": 0.68, "Ge": 0.1, "Gd": 0.01}, "threshold_shift_V": 1.564, "largest_force_left_eV_per_angstrom": 0.07, "dopants": {"Gd": {"effective_coordination_number": 4.95, "oxygen_bond_angstrom": 2.256, "share_of_its_oxygens_on_Si": 0.22, "share_of_its_oxygens_on_Hf": 0.67}, "Ge": {"effective_coordination_number": 3.96, "oxygen_bond_angstrom": 1.781, "share_of_its_oxygens_on_Si": 0.07, "share_of_its_oxygens_on_Hf": 0.86}}, "Si_O_Si_bridges": 43, "oxygens_on_one_Si": 10, "O_O_bonds": 0}, "structure_from_the_learned_potentials": {"cell_angstrom": [10.5, 10.5, 29.0], "elements": "O O O O O O O O Si O Si O O O Si O Si O O Si O Si O O Si Si Si O O O Si O O O Si O Si O O O Si O O O O O O O O Si Si Si Si O Si O O O O Si O O Si O Si O Si O O O Si Si Hf O O Hf Hf O O O O Hf O O O O O Hf O Hf O O O O Hf O O Hf O Hf O Hf O O O O O O Hf O O O O Hf Hf Hf O Hf O O Hf O O O Hf O Hf O O O Hf Hf O O Hf O Hf O O O Hf O Hf O O O O O Ge Gd Ge Gd O Gd Ge O O O O Gd O O O Ge O O", "tags": "0010101011011011001010000001111001010101011010001010001011110011101010112121222212122121111211212112121222112222121121221121221221221121111212111111111111111111111111", "positions_angstrom": [[5.346, 7.885, 5.382], [6.791, 5.822, 5.782], [6.763, 1.622, 10.126], [0.037, 2.566, 6.598], [5.617, 3.805, 11.191], [3.437, 4.273, 8.016], [2.546, 10.081, 16.411], [1.665, 0.792, 5.629], [3.632, 8.773, 11.157], [9.461, 1.941, 9.694], [1.586, 2.216, 6.392], [7.586, 4.957, 10.068], [10.336, 8.238, 10.89], [2.336, 8.826, 7.128], [8.092, 1.003, 9.355], [1.596, 3.112, 9.786], [7.77, 0.373, 6.23], [4.191, 5.452, 5.758], [7.603, 4.268, 12.812], [1.474, 7.513, 7.604], [4.902, 1.513, 12.151], [8.383, 5.905, 6.052], [7.542, 0.557, 7.826], [5.347, 9.317, 7.578], [9.937, 8.491, 5.842], [5.214, 8.133, 8.692], [2.143, 9.734, 5.767], [10.326, 3.512, 11.679], [5.108, 8.581, 11.866], [3.928, 8.512, 9.575], [9.13, 9.292, 11.209], [5.153, 6.782, 7.777], [8.458, 3.424, 7.917], [0.244, 5.154, 16.146], [2.932, 2.97, 8.831], [3.043, 10.209, 11.543], [5.375, 6.476, 6.18], [6.33, 6.31, 11.862], [8.534, 5.994, 7.677], [3.572, 9.159, 14.098], [9.028, 3.075, 6.419], [6.791, 2.686, 14.678], [10.033, 4.578, 9.322], [8.937, 9.77, 5.931], [0.906, 5.801, 11.219], [9.098, 7.178, 5.305], [3.725, 9.862, 5.326], [1.899, 6.135, 6.824], [8.536, 10.038, 9.9], [8.52, 4.809, 8.787], [6.462, 7.841, 11.343], [2.922, 4.879, 6.586], [5.168, 9.394, 5.949], [10.449, 7.977, 7.296], [6.062, 1.566, 15.553], [0.84, 8.941, 5.062], [6.454, 7.934, 9.711], [1.545, 4.466, 13.459], [9.807, 5.78, 13.249], [0.38, 4.883, 12.435], [6.382, 10.398, 5.516], [2.355, 1.893, 7.778], [1.144, 7.286, 10.719], [4.172, 2.335, 9.662], [8.059, 3.586, 14.195], [8.192, 1.866, 5.722], [5.367, 2.246, 10.786], [2.261, 3.598, 5.794], [1.564, 7.236, 9.164], [8.988, 4.465, 5.567], [10.486, 3.207, 10.088], [6.812, 4.818, 11.501], [3.929, 2.47, 23.512], [9.274, 0.602, 20.101], [2.64, 4.223, 23.882], [3.521, 0.531, 13.27], [1.264, 4.222, 22.412], [0.141, 9.472, 22.116], [7.921, 5.965, 21.922], [7.916, 9.467, 21.921], [6.695, 8.942, 18.014], [3.926, 9.47, 23.513], [6.917, 6.083, 18.009], [5.394, 5.971, 22.115], [5.08, 7.72, 23.934], [7.673, 3.233, 18.013], [2.667, 9.47, 21.93], [9.529, 3.895, 17.439], [3.883, 7.861, 19.838], [2.763, 6.078, 19.84], [4.54, 1.136, 15.096], [7.885, 7.719, 23.874], [6.672, 7.672, 20.237], [7.454, 7.317, 15.474], [1.263, 7.723, 22.414], [9.208, 7.893, 19.749], [2.635, 0.72, 23.884], [2.517, 9.397, 19.82], [1.649, 0.76, 20.256], [3.931, 5.97, 23.51], [4.467, 5.584, 18.868], [6.515, 4.222, 22.407], [9.969, 2.845, 19.118], [10.326, 7.723, 23.938], [5.082, 4.221, 23.935], [2.637, 7.723, 23.886], [8.247, 4.702, 15.521], [1.818, 4.287, 20.205], [9.174, 9.47, 23.505], [2.671, 5.974, 21.929], [0.144, 2.472, 22.116], [5.39, 9.472, 22.117], [3.947, 10.346, 18.813], [9.176, 2.471, 23.506], [3.766, 0.937, 17.21], [8.025, 9.222, 16.365], [5.077, 0.722, 23.937], [2.637, 2.533, 19.799], [7.884, 0.723, 23.87], [10.324, 0.721, 23.934], [7.907, 9.616, 19.666], [1.805, 1.317, 13.973], [7.887, 4.224, 23.883], [2.815, 4.469, 16.368], [6.507, 0.722, 22.405], [7.918, 2.479, 21.922], [5.714, 3.964, 18.198], [0.147, 5.973, 22.121], [10.329, 4.22, 23.936], [6.754, 0.765, 20.205], [1.261, 0.722, 22.412], [9.176, 5.969, 23.508], [1.602, 6.528, 18.154], [1.383, 7.588, 20.33], [6.51, 7.722, 22.404], [5.585, 4.801, 16.299], [5.312, 7.56, 18.461], [1.809, 7.327, 15.496], [5.549, 2.091, 17.055], [2.669, 2.468, 21.93], [8.028, 6.094, 19.812], [5.392, 2.472, 22.117], [8.152, 2.278, 19.884], [9.619, 7.654, 17.082], [7.862, 8.459, 11.87], [2.236, 1.974, 17.872], [9.66, 10.404, 12.214], [6.988, 0.247, 15.621], [3.113, 8.602, 15.65], [9.859, 7.039, 14.904], [1.848, 5.85, 16.509], [0.158, 0.838, 18.288], [4.25, 7.844, 16.78], [10.138, 0.674, 14.009], [0.054, 7.639, 18.569], [6.935, 4.262, 20.192], [4.443, 2.845, 19.268], [9.601, 5.498, 18.795], [8.816, 10.242, 17.858], [1.405, 3.236, 15.088], [2.456, 7.743, 11.562], [9.413, 2.751, 14.162], [10.379, 2.308, 16.566], [6.955, 5.81, 16.146], [9.492, 9.303, 14.982], [0.97, 9.211, 18.516]]}, "structure_after_r2SCAN": {"cell_angstrom": [10.5, 10.5, 29.0], "elements": "O O O O O O O O Si O Si O O O Si O Si O O Si O Si O O Si Si Si O O O Si O O O Si O Si O O O Si O O O O O O O O Si Si Si Si O Si O O O O Si O O Si O Si O Si O O O Si Si Hf O O Hf Hf O O O O Hf O O O O O Hf O Hf O O O O Hf O O Hf O Hf O Hf O O O O O O Hf O O O O Hf Hf Hf O Hf O O Hf O O O Hf O Hf O O O Hf Hf O O Hf O Hf O O O Hf O Hf O O O O O Ge Gd Ge Gd O Gd Ge O O O O Gd O O O Ge O O", "tags": "0010101011011011001010000001111001010101011010001010001011110011101010112121222212122121111211212112121222112222121121221121221221221121111212111111111111111111111111", "positions_angstrom": [[5.346, 7.885, 5.382], [6.791, 5.822, 5.782], [6.804, 1.65, 10.098], [0.037, 2.566, 6.598], [5.667, 3.805, 11.243], [3.437, 4.273, 8.016], [2.822, 10.138, 16.454], [1.665, 0.792, 5.629], [3.605, 8.789, 11.141], [9.483, 1.926, 9.689], [1.586, 2.216, 6.392], [7.576, 4.985, 10.056], [10.246, 8.06, 10.823], [2.336, 8.826, 7.128], [8.113, 0.996, 9.333], [1.604, 3.11, 9.783], [7.77, 0.373, 6.23], [4.191, 5.452, 5.758], [7.718, 4.391, 12.79], [1.474, 7.513, 7.604], [5.033, 1.489, 12.124], [8.383, 5.905, 6.052], [7.542, 0.557, 7.826], [5.347, 9.317, 7.578], [9.937, 8.491, 5.842], [5.214, 8.133, 8.692], [2.143, 9.734, 5.767], [10.408, 3.451, 11.699], [5.083, 8.593, 11.854], [3.916, 8.5, 9.574], [9.143, 9.222, 11.147], [5.153, 6.782, 7.777], [8.458, 3.424, 7.917], [0.516, 5.247, 16.127], [2.932, 2.97, 8.831], [3.074, 10.24, 11.567], [5.375, 6.476, 6.18], [6.31, 6.335, 11.859], [8.534, 5.994, 7.677], [3.858, 9.188, 14.116], [9.028, 3.075, 6.419], [6.904, 2.832, 14.635], [10.017, 4.574, 9.373], [8.937, 9.77, 5.931], [1.033, 5.728, 11.216], [9.098, 7.178, 5.305], [3.725, 9.862, 5.326], [1.899, 6.135, 6.824], [8.548, 10.025, 9.879], [8.52, 4.809, 8.787], [6.444, 7.862, 11.34], [2.922, 4.879, 6.586], [5.168, 9.394, 5.949], [10.449, 7.977, 7.296], [6.249, 1.685, 15.516], [0.84, 8.941, 5.062], [6.452, 7.953, 9.714], [1.727, 4.377, 13.416], [10.0, 5.728, 13.289], [0.524, 4.806, 12.437], [6.382, 10.398, 5.516], [2.355, 1.893, 7.778], [1.139, 7.226, 10.693], [4.189, 2.365, 9.679], [8.203, 3.701, 14.159], [8.192, 1.866, 5.722], [5.42, 2.269, 10.757], [2.261, 3.598, 5.794], [1.587, 7.21, 9.158], [8.988, 4.465, 5.567], [10.502, 3.188, 10.086], [6.839, 4.858, 11.499], [4.279, 2.579, 23.467], [9.565, 0.726, 20.034], [2.99, 4.332, 23.837], [3.717, 0.517, 13.242], [1.614, 4.331, 22.367], [0.492, 9.582, 22.071], [8.271, 6.074, 21.877], [8.266, 9.576, 21.876], [6.986, 9.035, 17.997], [4.276, 9.579, 23.468], [7.218, 6.182, 17.99], [5.745, 6.08, 22.07], [5.43, 7.829, 23.888], [7.926, 3.343, 17.984], [3.018, 9.58, 21.885], [9.781, 4.011, 17.372], [4.166, 7.978, 19.779], [3.062, 6.195, 19.806], [4.728, 1.212, 15.089], [8.236, 7.828, 23.829], [6.979, 7.763, 20.213], [7.704, 7.45, 15.45], [1.613, 7.832, 22.369], [9.487, 8.01, 19.708], [2.985, 0.83, 23.839], [2.79, 9.496, 19.785], [1.953, 0.868, 20.225], [4.282, 6.079, 23.465], [4.781, 5.704, 18.874], [6.865, 4.331, 22.362], [10.219, 2.996, 19.064], [10.676, 7.832, 23.892], [5.432, 4.33, 23.89], [2.988, 7.832, 23.841], [8.455, 4.782, 15.517], [2.143, 4.39, 20.18], [9.524, 9.579, 23.46], [3.022, 6.083, 21.884], [0.494, 2.582, 22.071], [5.74, 9.582, 22.072], [4.225, 10.486, 18.836], [9.526, 2.581, 23.461], [4.045, 1.005, 17.199], [8.273, 9.352, 16.31], [5.428, 0.831, 23.892], [2.954, 2.641, 19.766], [8.234, 0.832, 23.825], [10.675, 0.83, 23.889], [8.215, 9.732, 19.608], [2.04, 1.325, 13.951], [8.237, 4.333, 23.838], [3.131, 4.578, 16.43], [6.858, 0.831, 22.36], [8.268, 2.588, 21.877], [5.978, 4.083, 18.155], [0.497, 6.082, 22.076], [10.679, 4.329, 23.891], [7.068, 0.87, 20.184], [1.611, 0.831, 22.367], [9.526, 6.078, 23.463], [1.874, 6.63, 18.142], [1.726, 7.693, 20.338], [6.86, 7.831, 22.359], [5.81, 4.956, 16.299], [5.615, 7.654, 18.457], [2.083, 7.406, 15.487], [5.759, 2.233, 17.02], [3.02, 2.577, 21.885], [8.322, 6.207, 19.774], [5.742, 2.582, 22.072], [8.433, 2.399, 19.833], [9.858, 7.783, 17.003], [7.841, 8.494, 11.866], [2.555, 2.093, 17.834], [9.827, 10.279, 12.12], [7.189, 0.379, 15.634], [3.388, 8.668, 15.67], [10.142, 7.172, 14.819], [2.113, 5.931, 16.505], [0.45, 0.937, 18.223], [4.539, 7.927, 16.794], [10.337, 0.794, 13.81], [0.289, 7.692, 18.485], [7.269, 4.377, 20.177], [4.758, 2.987, 19.293], [9.903, 5.672, 18.73], [9.076, 10.35, 17.808], [1.806, 3.24, 15.139], [2.382, 7.815, 11.569], [9.504, 2.8, 14.151], [10.66, 2.461, 16.534], [7.2, 5.942, 16.123], [9.707, 9.462, 14.935], [1.234, 9.266, 18.505]]}, "run_times": ["melt and quench of 2 cells with the learned potential PET-MAD, 64 runs (166 atoms): 2,104 to 4,694 s each on 4 vCPUs (AMD EPYC, Intel Xeon).", "r²SCAN relaxation in VASP, 128 runs (166 atoms): 551 to 18,823 s each on 16 vCPUs (AMD EPYC, Intel Xeon).", "HSE06 single point in VASP, 4 runs (166 atoms): 1,430 to 2,333 s each on 16 vCPUs (AMD EPYC, Intel Xeon)."]}